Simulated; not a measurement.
{"formula": "Sr4SbP2", "space_group": "I-42d", "property": "band gap", "method": {"name": "HSE06, without phonons or spin–orbit coupling", "program": "dft", "known_error": "In our tests HSE06 closed several narrow gaps, of up to 0.3 eV, and an optical one of 0.75 eV. A zero can also be false where the real crystal has a lower symmetry."}, "structure": {"cell": {"a": 9.514, "c": 9.401}, "sites": [["Sr", "16e", 0.0723, 0.1733, 0.3145], ["Sb", "4a", 0, 0, 0], ["P", "8d", 0.3761, 0.25, 0.125]], "relaxed_in": "r²SCAN+rVV10", "starting_structure": "a calculated one from the Alexandria database"}, "values": {"band_gap_eV": 0.0, "band_gap_with_spin_orbit_eV": null}, "ground_state": {"method": "r²SCAN+rVV10", "program": "dft", "energy_above_hull_meV_per_atom": 84, "band_gap_eV": 0.0, "band_gap_with_spin_orbit_eV": 0.0, "magnetic_order": "none"}, "notes_on_the_results": {"notes": ["HSE06 with spin–orbit coupling wasn't run, since so plain a metal would have no gap with it either."]}, "run_times": {"this_property": ["HSE06 single point with band energies (14 atoms, 32 k-points, bands at 1 k-point): 27 s on 16 vCPUs (AMD EPYC)."]}}